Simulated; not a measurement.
{"property": "core-level binding energies and their shifts (XPS)", "surface": "bare zinc-blende ZnS(110)", "species": "SiCl4 (silicon tetrachloride), after a reaction on the surface. It is split into Cl3Si (bonded to the surface's S and Zn) and Cl (bonded to the surface's Zn). Within the adsorbate 1 Si–Cl bond opened. Within the slab 2 S–Zn bonds opened.", "structure_from": "r²SCAN+rVV10 in our DFT code relaxed it, after a search with a learned potential. That search was for the whole adsorbate and met this product on the way, so other products may lie lower, and the barrier to it wasn't calculated. In that functional it lies at -0.68 eV from the clean slab and the free adsorbate.", "series": ["Core levels of the products of the adsorption of the chlorosilanes on bare zinc-blende ZnS(110), changing the number of Cl", "Core levels of the products of the adsorption of the compounds MCl4 on bare zinc-blende ZnS(110), changing the central atom M", "Core levels of the products of the adsorption of SiCl4 on the bare (110) faces of zinc-blende semiconductors, changing the compound"], "slab": "The slab was cut from the bulk crystal, with 5 atomic layers and a bare, relaxed back. The lowest 2 are held. Here its cell has 30 Zn, 30 S, Si and 4 Cl in all, on 1.22 nm², which makes 0.82 of the added species per nm².", "definition": "A binding energy is the energy that takes one electron out of that atom's core shell, with the other electrons relaxed and the nuclei held, as in the main line of an X-ray photoelectron spectrum (XPS). It counts from the clean face's vacuum level, with the substrate's own lines held where they are on the clean face, as spectra are aligned in practice. A measured spectrum counts from the sample's Fermi level, and so lies several eV lower, so it's the distances between the lines here, the substrate's included, that compare with one. A shift is this line less the other, so that a positive one is a higher binding energy. Its initial-state part is the change in the depth of the shell's Kohn–Sham level without a hole, and its final-state part is the rest, which is negative where the hole is better screened. Satellites, multiplets and vibrations are left out.", "method": "Plane-wave PAW DFT in VASP 6.6.1, in r²SCAN, HSE06 and PBEsol, all on that one structure, with a cutoff of 450 eV, real-space projectors, Gaussian smearing of 0.05 eV, a shifted 2×2 mesh, and the Coulomb kernel cut off across the vacuum. The PAW files are Zn, S_GW, Si_GW and Cl_GW. Each energy is the difference of two self-consistent total energies, with and without the hole (ΔSCF). The hole is spherical and has no spin, and the rest of the core is frozen. The runs have no spin. The electron leaves the slab. Our own classical correction turns the thin slab, with a hole in every cell, into a thick solid with one hole. It treats the hole as a charge in a layered dielectric (after Komsa and Pasquarello, Phys. Rev. Lett. 110, 095505, 2013), whose permittivity is the slab's own answer to a field in r²SCAN. With a hole the bands' fillings are held, with few or no empty bands, so VASP's warnings of too few bands and of their order are expected. The energy is minimised until a step gains under 3 meV, or for at most 16 steps (twice, if those still gain over 30), in PBEsol from the ground state's orbitals, and then in each other functional from the last one's. That aims at the state which grows out of the ground state, though where the hole pulls an empty level down, electrons can drift into it. HSE06 took one point of that mesh, plus r²SCAN's change from there to the whole mesh. Charges are Bader's, from critic2, and count the hole's own. They're only a rough guide to a shift, since a hole makes its atom's basin swell, and the border between two atoms of one element moves easily. So a species' gain of Bader electrons overstates what the hole draws from the slab, most of all where its atom is bonded to the surface. A bond here is a distance within about 0.4 Å of the sum of two covalent radii.", "scale": "The calculation gives only differences, so each functional is made to match one measured line of each element, which no shift depends on: Si 2p3/2 at 107.1 eV in SiH4 gas (our estimate from the 107.3 eV that Ozaki et al., 2016 give for Si 2p, which we take for the doublet's centre); Cl 2p3/2 at 207.39 eV in HCl gas (as given by Beach, 1985); Zn 2p3/2 at 1021.8 eV from the Fermi level in zinc (as given by the X-Ray Data Booklet), with HSE06 made to match r²SCAN on ZnMe2 gas instead; S 2p3/2 at 170.2 eV in H2S gas (as given by Jolly, 1980). ", "known_errors": "Our lab check was on bare and ended faces of Si, Ge, diamond and SiC, small organic molecules on Si and Ge, and bare III–V faces. r²SCAN missed 31 measured shifts between two lines of one element in one sample by 0.12 eV on average, or 25% of their mean size (HSE06 by 0.12 eV and PBEsol by 0.14 eV), and by 0.6 at most, and had the right sign in 24 of the 25 of 0.2 eV or more. It missed 6 distances between lines of unlike elements by 0.17 eV on average, or 0.06% (HSE06 by 0.16 eV and PBEsol by 0.24 eV), and by 0.3 at most. In a change of those from one species or surface to another it missed by 0.23 eV, or 25% of the changes' mean size. That met our own marks. It had no case like this one, with such a species on this sort of substrate, so these values' errors may be larger. The scale of Zn is set in a metallic crystal, and carries over to other materials less well. On such scales r²SCAN's binding energies of gases were off from measurements by -0.1 to +0.1 eV for Sn, -1.2 to -0.3 eV for Ti, -1.1 to -0.3 eV for Cr, +0.3 to +0.4 eV for Fe and +0.2 to +0.9 eV for Co (at most 0.3%), and no other element was tested. A distance between such a line and another element's has that error too, and shifts between like compounds should be surer. On the molecules by which we chose the PAW files, r²SCAN's shifts differed on average from those of all-electron PySCF, whose whole core relaxes, by 0.18 eV for Si (7%; 6 molecules; 0.11 eV in the final-state part alone), 0.09 eV for Cl (3%; 7 molecules; 0.03 eV in the final-state part alone), 0.14 eV for Zn (6%; 3 molecules; 0.29 eV in the final-state part alone) and 0.29 eV for S (6%; 6 molecules; 0.05 eV in the final-state part alone). In tests on a few insulators and semiconductors, a line moved by 0.03 eV on average and 0.16 at most with the holes twice as far apart, at the same coverage (21 holes, in PBEsol); by 0.03 eV on average and 0.10 at most with a thicker slab (9 holes, in PBEsol); by 0.01 eV on average and 0.08 at most with a finer k-mesh (15 holes, in PBEsol); by 0.03 eV on average and 0.13 at most with a cutoff of 600 eV and exact projectors (9 holes, in r²SCAN). Between our thin slabs of one compound, the distance of the substrate's own lines from each other varies by up to about 0.4 eV (0.7 in SrTiO₃). No shift of a surface species from a free molecule was checked against measurements, and such a one also has the error of the face's vacuum level. The lines are for this coverage, and include the field of the species in the other cells. In three PBEsol tests outside metals, a quarter of the coverage moved a line by 0.14 to 0.37 eV, or 14 to 27% of the species' change to the vacuum level. A line also depends on its structure: bonds 0.02 Å shorter moved one molecule's Hf 4f by 0.22 eV.", "substrate": {"about": "Its own lines are of a hole on one atom near the clean slab's middle, which is only 4 Å under its outermost atoms, moved by their initial-state shifts to the mean of that element's atoms there.", "binding_energy_eV": {"Zn 2p3/2": {"r²SCAN": 1027.33, "HSE06": 1027.37, "PBEsol": 1027.2}, "S 2p3/2": {"r²SCAN": 167.08, "HSE06": 167.06, "PBEsol": 167.17}}, "electronic_permittivity_in_the_slab's_middle_in_r²SCAN": 5.5, "change_of_the_vacuum_level_from_the_clean_face's_in_r²SCAN_eV": 0.33}, "lines": [{"line": "Si 2p3/2", "atom": "Si1", "which_is": "Si in Cl3Si, bonded to 3 Cl, and to S of the surface", "atoms_like_it_with_itself": 1, "bond_lengths_ang": {"Cl": [2.03, 2.04, 2.15], "surface S": [2.03]}, "height_over_the_clean_face's_outermost_heavy_atom_ang": 2.8, "binding_energy_eV": {"r²SCAN": 108.07, "HSE06": 108.16, "PBEsol": 107.87}, "shifts": [{"from": "free SiCl4's Si bonded to 4 Cl", "eV": {"r²SCAN": -2.13, "HSE06": -2.12, "PBEsol": -2.12}, "initial-state_part_in_r²SCAN_eV": -0.64, "final-state_part_in_r²SCAN_eV": -1.49}], "in_r²SCAN": {"bader_charge_without_and_with_the_hole_e": [2.78, 1.9], "species'_gain_of_bader_electrons_with_the_hole": 0.89, "correction_for_the_hole's_images_already_included_eV": 2.88}}, {"line": "Cl 2p3/2", "atom": "Cl2", "which_is": "Cl, bonded to 3 Zn of the surface", "atoms_like_it_with_itself": 1, "bond_lengths_ang": {"surface Zn": [2.39, 2.39, 2.54]}, "height_over_the_clean_face's_outermost_heavy_atom_ang": -0.3, "binding_energy_eV": {"r²SCAN": 204.71, "HSE06": 204.69, "PBEsol": 204.65}, "shifts": [{"from": "free SiCl4's Cl bonded to Si", "eV": {"r²SCAN": -2.0, "HSE06": -2.03, "PBEsol": -2.05}, "initial-state_part_in_r²SCAN_eV": 0.11, "final-state_part_in_r²SCAN_eV": -2.11}], "in_r²SCAN": {"bader_charge_without_and_with_the_hole_e": [-0.64, 0.0], "species'_gain_of_bader_electrons_with_the_hole": 0.27, "correction_for_the_hole's_images_already_included_eV": 2.46}}, {"line": "Cl 2p3/2", "atom": "Cl3", "which_is": "Cl in Cl3Si, bonded to Si, and to Zn of the surface", "atoms_like_it_with_itself": 1, "bond_lengths_ang": {"Si": [2.15], "surface Zn": [2.43]}, "height_over_the_clean_face's_outermost_heavy_atom_ang": 1.7, "binding_energy_eV": {"r²SCAN": 205.25, "HSE06": 205.22, "PBEsol": 205.17}, "shifts": [{"from": "free SiCl4's Cl bonded to Si", "eV": {"r²SCAN": -1.47, "HSE06": -1.5, "PBEsol": -1.53}, "initial-state_part_in_r²SCAN_eV": 0.29, "final-state_part_in_r²SCAN_eV": -1.76}], "in_r²SCAN": {"bader_charge_without_and_with_the_hole_e": [-0.71, -0.02], "species'_gain_of_bader_electrons_with_the_hole": 0.26, "correction_for_the_hole's_images_already_included_eV": 2.75}}, {"line": "Cl 2p3/2", "atom": "Cl4", "which_is": "Cl in Cl3Si, bonded to Si", "atoms_like_it_with_itself": 2, "bond_lengths_ang": {"Si": [2.03]}, "height_over_the_clean_face's_outermost_heavy_atom_ang": 4.5, "binding_energy_eV": {"r²SCAN": 205.09, "HSE06": 205.08, "PBEsol": 205.06}, "shifts": [{"from": "free SiCl4's Cl bonded to Si", "eV": {"r²SCAN": -1.63, "HSE06": -1.64, "PBEsol": -1.64}, "initial-state_part_in_r²SCAN_eV": -0.43, "final-state_part_in_r²SCAN_eV": -1.2}], "in_r²SCAN": {"bader_charge_without_and_with_the_hole_e": [-0.73, 0.04], "species'_gain_of_bader_electrons_with_the_hole": 0.24, "range_of_the_like_atoms'_initial-state_shifts_from_this_one_eV": [0.0, 0.06], "correction_for_the_hole's_images_already_included_eV": 3.09}}, {"line": "Zn 2p3/2", "atom": "Zn5", "which_is": "surface Zn bonded to 2 S, and to 2 Cl of the species", "atoms_like_it_with_itself": 1, "bond_lengths_ang": {"S": [2.24, 2.27], "species Cl": [2.39, 2.43]}, "height_over_the_clean_face's_outermost_heavy_atom_ang": -0.3, "binding_energy_eV": {"r²SCAN": 1027.82, "HSE06": 1027.87, "PBEsol": 1027.64}, "shifts": [{"from": "the substrate's own line", "eV": {"r²SCAN": 0.49, "HSE06": 0.5, "PBEsol": 0.44}, "initial-state_part_in_r²SCAN_eV": 0.09, "final-state_part_in_r²SCAN_eV": 0.4}], "in_r²SCAN": {"bader_charge_without_and_with_the_hole_e": [1.01, 1.5], "correction_for_the_hole's_images_already_included_eV": 2.46}}, {"line": "S 2p3/2", "atom": "S6", "which_is": "surface S bonded to Zn, and to Si of the species", "atoms_like_it_with_itself": 1, "bond_lengths_ang": {"Zn": [2.27], "species Si": [2.03]}, "height_over_the_clean_face's_outermost_heavy_atom_ang": 1.8, "binding_energy_eV": {"r²SCAN": 166.9, "HSE06": 166.88, "PBEsol": 166.99}, "shifts": [{"from": "the substrate's own line", "eV": {"r²SCAN": -0.19, "HSE06": -0.17, "PBEsol": -0.18}, "initial-state_part_in_r²SCAN_eV": -0.88, "final-state_part_in_r²SCAN_eV": 0.69}], "in_r²SCAN": {"bader_charge_without_and_with_the_hole_e": [-1.15, -0.66], "correction_for_the_hole's_images_already_included_eV": 2.77}}, {"line": "Zn 2p3/2", "atom": "Zn7", "which_is": "surface Zn bonded to 3 S, and to Cl of the species", "atoms_like_it_with_itself": 1, "bond_lengths_ang": {"S": [2.27, 2.27, 2.34], "species Cl": [2.54]}, "height_over_the_clean_face's_outermost_heavy_atom_ang": 0.0, "binding_energy_eV": {"r²SCAN": 1027.33, "HSE06": 1027.36, "PBEsol": 1027.2}, "shifts": [{"from": "the substrate's own line", "eV": {"r²SCAN": -0.01, "HSE06": 0.0, "PBEsol": 0.0}, "initial-state_part_in_r²SCAN_eV": -0.31, "final-state_part_in_r²SCAN_eV": 0.3}], "in_r²SCAN": {"bader_charge_without_and_with_the_hole_e": [0.97, 1.45], "correction_for_the_hole's_images_already_included_eV": 2.52}}, {"line": "Zn 2p3/2", "atom": "Zn8", "which_is": "surface Zn bonded to 3 S, and to Cl of the species", "atoms_like_it_with_itself": 1, "bond_lengths_ang": {"S": [2.29, 2.29, 2.29], "species Cl": [2.39]}, "height_over_the_clean_face's_outermost_heavy_atom_ang": -2.2, "binding_energy_eV": {"r²SCAN": 1027.61, "HSE06": 1027.66, "PBEsol": 1027.45}, "shifts": [{"from": "the substrate's own line", "eV": {"r²SCAN": 0.28, "HSE06": 0.3, "PBEsol": 0.25}, "initial-state_part_in_r²SCAN_eV": 0.13, "final-state_part_in_r²SCAN_eV": 0.15}], "in_r²SCAN": {"bader_charge_without_and_with_the_hole_e": [0.98, 1.48], "correction_for_the_hole's_images_already_included_eV": 2.33}}], "agreement_of_the_functionals": {"shifts_whose_sign_they_agree_on": 7, "shifts_whose_sign_they_disagree_on": 0, "other_shifts_within_0.1_eV_of_zero_in_one_or_more": 1, "their_mean_span": "0.03 eV, or 3% of the shifts' mean size"}, "clean_face's_top_atoms'_binding_energies_in_r²SCAN_eV": ["S bonded to 3 Zn, 0.0 Å deep: 166.89", "Zn bonded to 3 S, 0.5 Å deep: 1027.67", "Zn bonded to 4 S, 2.0 Å deep: 1027.29"], "structure": {"about": "In Å, with z along the outward normal. The atoms with lines are numbered, and the rest of the species and the slab's nearest atoms follow.", "cell_ang": [[11.391, 0.0, 0.0], [0.0, 10.739, 0.0], [0.0, 0.0, 23.0]], "atoms": ["Si1 0.00 0.00 0.00", "Cl2 0.15 -2.10 -3.05", "Cl3 1.81 0.44 -1.07", "Cl4 0.29 1.07 1.70", "Zn5 2.18 -0.85 -3.10", "S6 -1.69 0.60 -0.96", "Zn7 -1.95 -0.67 -2.82", "Zn8 0.14 -3.50 -4.98", "Cl 0.19 -1.98 0.45", "S 3.93 -2.20 -2.76", "S 2.03 0.64 -4.81", "S -3.64 -2.19 -2.77", "S 0.14 -2.05 -6.76", "S 2.06 -4.73 -4.84", "S -1.78 -4.74 -4.83", "S -1.76 0.60 -4.78", "Zn 3.95 -3.35 -4.75"]}, "run_times": ["the ground state of a slab in VASP, in PBEsol and then r²SCAN, with its answer to a field (65 atoms): 776 s on 16 vCPUs (AMD EPYC).", "the ground state of a slab in VASP, in PBEsol and then r²SCAN and then HSE06 (65 atoms): 1,156 s on 16 vCPUs (AMD EPYC).", "a core hole of a slab in VASP, in PBEsol and then r²SCAN, 8 runs (65 atoms): 311 to 504 s each on 16 vCPUs (AMD EPYC, Intel Xeon).", "a core hole of a slab in VASP, in PBEsol and then r²SCAN and then HSE06, 8 runs (65 atoms): 658 to 1,124 s each on 16 vCPUs (AMD EPYC, Intel Xeon)."]}